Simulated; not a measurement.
{"formula": "Au", "space_group": "Fm-3m", "property": "sound speeds, the Debye temperature, and rough estimates of the thermal conductivity", "method": {"name": "Christoffel's equation for sound, starting from the crystal as relaxed in AM05", "program": "VASP 6.6.1", "run_in": "AM05", "by_quantity": ["Debye temperature, longitudinal speed of sound, transverse speed of sound: AM05, from the elastic constants"], "in_general": "The elastic constants, from strained cells in the ground state's own method, give the speeds and the Debye temperature. Cahill's model gives the conductivity of a glass, and Slack's formula a rough one for the crystal, with no scattering calculated and the anharmonicity guessed from Poisson's ratio. In our test on 51 measured crystals, with r²SCAN's elastic constants, Slack's was typically off by a factor of 2.6, either way. The ground state's own program gives the stresses. Our own scripts fit the elastic constants to them, and apply the published formulas."}, "values": {"longitudinal_sound_speed_of_a_polycrystal_in_km/s": 3.26, "shear_sound_speed_of_a_polycrystal_in_km/s": 1.14, "Debye_mean_of_the_sound_speeds_in_km/s": 1.29, "highest_sound_speed_in_any_direction_in_km/s": 3.39, "lowest_sound_speed_in_any_direction_in_km/s": 0.85, "acoustic_impedance_of_a_polycrystal_in_MRayl": 62.9, "Debye_temperature_from_the_elastic_constants_in_K": 149, "least_lattice_thermal_conductivity_at_300_K_by_Cahill's_model_in_W/(m_K)": 0.45, "lattice_thermal_conductivity_at_300_K_by_Slack's_formula_in_W/(m_K)": null}, "structure": {"cell": {"a": 4.079}, "sites": [["Au", "4a", 0, 0, 0]], "relaxed_in": "AM05", "starting_structure": "a measured one from the Crystallography Open Database"}, "notes_on_the_results": {"notes": ["Sound, from the elastic constants by VASP's AM05: in a polycrystal 3.26 km/s lengthwise and 1.14 in shear, from a bulk modulus of 172 GPa, a shear modulus of 25.2 GPa and a density of 19.28 g/cm³. Its acoustic impedance is 62.9 MRayl.", "The three waves' speeds in km/s are 3.14, 1.39 and 1.39 along a. Over all directions they range from 0.85 to 3.39.", "Debye temperature: 149 K, from a mean speed of 1.29 km/s, which is over the single crystal's directions and weights the slowest waves most.", "Cahill's model gives 0.45 W/(m K) at 300 K for the conductivity that its lattice would have as a glass, which is roughly the least that it could have.", "In AM05 it is a metal, whose electrons carry and scatter heat, so Slack's estimate is left out."]}, "run_times": {"this_calculation": ["The learned potential PET-OMat, finite-difference Hessian to precondition DFT's relaxation, 2 runs (1 atom): 1 s each on 4 vCPUs (AMD EPYC).", "VASP, AM05 relaxation in a fixed cell for the elastic constants, 2 runs (1 atom, 28×28×28 k-mesh, 1 step): 66 to 74 s each on 16 vCPUs.", "Together these used 37 vCPU-minutes."]}}